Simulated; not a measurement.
{"formula": "Zr4RhIr", "space_group": "I422", "property": "surface energy and work function", "of": {"face": "(1 1 0)", "termination": "half a plane of Zr, with Zr at 1.57 Å beneath it as cut"}, "method": {"name": "r²SCAN on a slab", "program": "dft", "known_error": "In our r²SCAN tests, work functions were 0.2 eV too low on average and up to 0.7 (37 faces of 16 crystals), and five elements' mean surface energies within 21% of measurement; compounds' are untested."}, "notes": ["The surface stress is rough: in our test on one face of a metal, it went from 0.8 to 1.9 N/m with the mesh and the thickness.", "The cut leaves half of one plane on each side, and a face that ends in a whole plane can have very different values.", "The cut breaks 41.7 Zr–Zr (3.15 to 3.63 Å), 7.6 Zr–Ir (2.80 Å) and 7.6 Zr–Rh (2.80 Å) bonds per nm², for the two new faces together.", "The slab is bare and stoichiometric. A learned potential (PET-OMat) chose its cut and starting positions, from which r²SCAN relaxed it. A reconstruction may have been missed, and no other thickness was tried.", "The values leave out spin–orbit coupling."], "values": {"surface_energy_J_per_m2": 1.9, "work_function_eV": 3.08, "tensile_surface_stress_averaged_over_directions_N_per_m": 1.9, "outer_atoms_move_out_from_slab_middle_A": {"Zr": -0.35}}, "structure": {"cell": {"a": 6.491, "c": 5.742}, "sites": [["Zr", "8j", 0.1714, 0.6714, 0.25], ["Rh", "2a", 0, 0, 0], ["Ir", "2b", 0, 0, 0.5]], "relaxed_in": "r²SCAN", "starting_structure": "a calculated one from the Alexandria database", "slab": {"atoms": 36, "thickness_A": 13.8, "surface_cell": {"a": 5.74, "b": 9.18, "gamma": 90.0}}}, "ground_state": {"method": "r²SCAN", "program": "dft", "energy_above_hull_meV_per_atom": 18, "magnetic_order": "none"}, "notes_on_the_results": {"notes": ["Another cut of this face gives 1.88 J/m², as the mean of its two sides.", "Another cut of this face gives 1.87 J/m², as the mean of its two sides."]}, "run_times": {"this_property": ["The learned potential PET-OMat, first guess at the structure, which DFT may not use (6 atoms): 12 s on 4 vCPUs (AMD EPYC).", "The learned potential PET-OMat, screening and relaxations of candidate slabs, 3 runs (at most 112 atoms): from 33 s (1 face) to 2.0 min (13 faces) on 16 vCPUs, summing to 3.2 min.", "r²SCAN relaxation in a fixed cell, 5 runs (cell with vacuum): from 26 s (18 atoms, 49 k-points, 6 steps) to 2.6 min (30 atoms, 35 k-points, 6 steps) on 16 vCPUs, summing to 8.4 min.", "r²SCAN single point, 7 runs: from 38 s (18 atoms, 100 k-points, cell with vacuum) to 2.9 min (36 atoms, 60 k-points, cell with vacuum) on 16 vCPUs, summing to 8.8 min.", "r²SCAN single point, 3 runs (6 atoms): from 49 s (1,500 k-points) to 1.8 min (1,820 k-points) on 4 vCPUs (AMD EPYC), summing to 3.5 min.", "Together these used 5.7 vCPU-hours.", "These runs were for 5 cuts of its faces together."]}}